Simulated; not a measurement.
{"formula": "Ca2CuZn6", "space_group": "P-3m1", "property": "Bader charges", "method": {"name": "r²SCAN, with Bader's analysis of the density", "program": "our DFT code", "known_error": "In our tests on over 100 crystals, our DFT code's and VASP's mean charges of an element differed by 0.01 e in the median, and by about 0.3 e at most, in perchlorates, where our DFT code's match a calculation with all the electrons."}, "notes": ["A Bader charge is not an oxidation state: in a salt it's usually smaller, and in an alloy it also counts how the atoms share the space.", "Our own script averages the atoms' charges, and gives any maximum of the density on a bond between two like atoms of a non-metal or metalloid to those atoms.", "Electrons between the atoms, as in an electride, count as an atom's unless the density has a maximum there."], "structure": {"cell": {"a": 5.614, "c": 5.891}, "sites": [["Ca", "2d", "1/3", "2/3", 0.1395], ["Cu", "1a", 0, 0, 0], ["Zn", "6i", 0.1724, 0.8276, 0.6664]], "relaxed_in": "r²SCAN", "starting_structure": "a calculated one from the Alexandria database"}, "values": {"mean_charges_e": {"Ca": 1.35, "Cu": -0.63, "Zn": -0.34}, "mean_basin_volumes_Å3": {"Ca": 13.9, "Cu": 19.3, "Zn": 18.9}}, "ground_state": {"method": "r²SCAN", "program": "our DFT code", "energy_above_hull_meV_per_atom": 66, "magnetic_order": "none"}, "run_times": {"this_property": ["Our DFT code, r²SCAN single point with Bader charges (9 atoms, 675 k-points): 28 s on 4 vCPUs (Intel Xeon)."]}}